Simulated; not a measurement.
{"formula": "CoV2S6", "space_group": "C2/m", "property": "magnetic ground state among collinear orders", "method": {"name": "r²SCAN+rVV10", "program": "dft", "known_error": "On metals of V to Ni other than oxides and halides in our tests, it told rightly whether a magnet has a net moment or is an antiferromagnet in 82 of 96, made strong magnets' net moments 14% too large on average, and gave moments to 13 of 22 that have no magnetic order. Its competing phases and elements may have used any of our builds. Put on one zero, their energies agreed within 0.13 meV per atom in nine of ten, but about one magnetic run in fifty ended in another state."}, "notes": ["The moments are spins alone, and a site's is that within a sphere whose radius is about 0.4 of its atom's shortest bond.", "A label such as S1 counts that element's sites, in the structure's order.", "Plain r²SCAN's moments in the antiferromagnetic metals that we tested were about right where the measured ones are large, but 1 to 2 μB too high where those are about 2 μB or less. Plain r²SCAN also gives moments, small or large, to many metals that have no magnetic order.", "Without a U, r²SCAN+rVV10 can turn an insulating sulfide or selenide with moments into a metal, as r²SCAN did GaV₄S₈ in our tests, though most such metals had no gap in HSE06 either."], "caution": "Some of these results are doubtful; see the notes after them.", "values": {"magnetic_order": "antiferromagnetic", "kind_of_order_is_decided_in_this_method": false, "net_moment_μB_per_formula_unit": 0.0, "site_moments_μB": {"Co": [1.23, -1.23], "V": [0.38, -0.38], "S1": [0.03, -0.03], "S2": [0.04, -0.04], "S3": [0.06, -0.06]}, "list_of_orders": [{"order": "the ground state's order (spins opposed in none of the Co–Co pairs at 3.08 Å, all at 6.10 Å and none at 8.76 Å)", "energy_meV_per_magnetic_atom": -2.4}, {"order": "spins opposed in none of the Co–Co pairs at 3.08 Å, none at 6.10 Å and all at 8.76 Å", "energy_meV_per_magnetic_atom": -0.7}, {"order": "spins opposed in none of the Co–Co pairs at 3.08 Å, all at 6.10 Å and all at 8.76 Å", "energy_meV_per_magnetic_atom": -0.1}, {"order": "parallel spins on Co with V opposed", "energy_meV_per_magnetic_atom": 0}, {"order": "spins opposed in all of the Co–Co pairs at 3.08 Å, half at 6.10 Å and half at 8.76 Å (1.0 μB on Co and no moment on V)", "energy_meV_per_magnetic_atom": 120}]}, "structure": {"cell": {"a": 11.784, "b": 3.083, "c": 9.565, "beta": 117.33}, "sites": [["Co", "2a", 0, 0, 0], ["V", "4i", 0.3231, 0, 0.7098], ["S", "4i", 0.0073, 0, 0.2326], ["S", "4i", 0.2077, 0, 0.1244], ["S", "4i", 0.3344, 0, 0.4588]], "relaxed_in": "r²SCAN+rVV10", "starting_structure": "a calculated one from the Alexandria database"}, "ground_state": {"method": "r²SCAN+rVV10", "program": "dft", "energy_above_hull_meV_per_atom": 144}, "notes_on_the_results": {"notes": ["By their coarse meshes of k-points, the list's energies can be several meV off.", "The magnetic order is undecided, since the lowest states are too close to rank with confidence. One of them has a net moment of 0.6 μB per formula unit, and the values are for another. Spins are parallel out to 3.08 Å, and opposed in all of the Co–Co pairs at 6.09 Å and in none at 6.17 Å.", "This is the lowest state found from 25 collinear starts. The list's distances and energies, per Co, are from rougher runs with fewer k-points, on the structure relaxed from parallel spins. With the two compared states relaxed and with the full k-points, this state lies 1.8 meV per Co below the state whose large Co spins are parallel. The list leaves out further states, from +100 up."]}}